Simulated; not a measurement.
{"formula": "Ta5WRu4", "space_group": "P4/mmm", "property": "magnetic moments under pressure", "method": {"name": "r²SCAN, from cells of slightly less and more volume with the shape and atoms relaxed, at 0 K", "program": "dft", "known_error": "In our tests of r²SCAN on three strongly magnetic metals, the net moment's fall with pressure was within 12% of the measured one in two of them, but three times too small in YFe₂, and in 29 crystals whose d ln m/d ln V was 1 or more, another meta-GGA found no magnetic order in half, and typically differed by a factor of two in the rest."}, "notes": ["The values leave out spin–orbit coupling.", "The remaining notes are on the crystal's structure and ground state.", "The magnetic orders were compared without spin–orbit coupling, which is strong on Ru, and can change which is lowest."], "caution": "The crystal's structure or ground state is in some doubt; see the notes after the results.", "values": {"log_moment_slope_with_log_volume": 3.83, "hydrostatic_bulk_modulus_GPa": 261}, "structure": {"cell": {"a": 3.194, "c": 15.653}, "sites": [["Ta", "1a", 0, 0, 0], ["Ta", "2g", 0, 0, 0.1978], ["Ta", "2g", 0, 0, 0.4], ["W", "1d", 0.5, 0.5, 0.5], ["Ru", "2h", 0.5, 0.5, 0.0991], ["Ru", "2h", 0.5, 0.5, 0.2946]], "relaxed_in": "r²SCAN", "starting_structure": "a calculated one from the Alexandria database"}, "ground_state": {"method": "r²SCAN", "program": "dft", "energy_above_hull_meV_per_atom": 56, "magnetic_order": "ferromagnetic", "kind_of_order_is_decided_in_this_method": false}, "notes_on_the_results": {"notes": ["With 2% less and more volume (steps of 0.02 in ln V), and the shape and atoms relaxed, in the same magnetic order, the pressure changes by +5.45 and −5.01 GPa, which is a bulk modulus of 261 GPa. Each 1% of volume changes a by 0.34% and c by 0.32%.", "The integral of the spin density's size, which is 0.17 μB per atom, changes by −7.63% when squeezed and by +7.70% when stretched, so d ln m/d ln V is 3.83. The net moment changes by −0.079 and +0.077 μB per formula unit.", "The remaining notes are on the crystal's structure and ground state.", "The magnetic order is undecided, since the lowest states are too close to rank with confidence. DFT often gives a metal weak moments that the real one lacks, so this one's may not be real."]}, "run_times": {"this_property": ["r²SCAN relaxation in a fixed cell, 7 runs (10 atoms, 576 k-points, spin-polarised): from 25 s to 54 s (both of those: 3 steps) on 16 vCPUs, summing to 4.5 min."]}}